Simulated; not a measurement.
{"formula": "YScTe2", "space_group": "R-3m", "property": "electric field gradients and quadrupole couplings", "method": {"name": "r²SCAN+rVV10", "program": "dft", "known_error": "In our tests on 74 crystals, 83 quadrupole couplings of various elements lay typically 10% from the measured ones, and within 25% four times in five, though small ones can be far off."}, "notes": ["The gradients are for atoms at rest. Vzz is the tensor's principal value of largest size. A coupling is the size of eQVzz/h, for the isotope's tabulated quadrupole moment Q (Stone, IAEA, INDC(NDS)-0833, 2021).", "Spin–orbit coupling is left out, which can move the gradients at and beside Te. In our tests it moved some heavy elements' by next to nothing, and Bi's in Bi₂Se₃ by over half."], "caution": "Some of these results are doubtful; see the notes after them.", "values": {"sites": {"Y": {"Vzz_1e21_V_per_m2": -0.02}, "Sc": {"Vzz_1e21_V_per_m2": -0.03}, "Te": {"Vzz_1e21_V_per_m2": 0.13, "asymmetry": 0.0}}}, "structure": {"cell": {"a": 4.242, "c": 20.806}, "sites": [["Y", "3a", 0, 0, 0], ["Sc", "3b", 0, 0, 0.5], ["Te", "6c", 0, 0, 0.245]], "relaxed_in": "r²SCAN+rVV10", "starting_structure": "a calculated one from the Alexandria database"}, "ground_state": {"method": "r²SCAN+rVV10", "program": "dft", "energy_above_hull_meV_per_atom": 59, "magnetic_order": "none"}, "notes_on_the_results": {"notes": ["At Y and Te, a coarser mesh of k-points may change the gradient by up to a quarter, or by 0.04 × 10²¹ V/m² where it is small.", "At Y the asymmetry comes out as 0.00. Only Vzz is given as a value, and it shows only that the gradient is near zero, since in a metal so small a one may be mostly the k-mesh's noise.", "At Sc the asymmetry comes out as 0.00, with Vzz along c, and 45Sc's coupling and highest NQR line as 0.172 and 0.037 MHz. Only Vzz is given as a value, and it shows only that the gradient is near zero, since in a metal so small a one may be mostly the k-mesh's noise.", "The remaining notes are on the crystal's structure and ground state.", "Another structure of this formula, one from OQMD in space group P-3m1, lies 45 meV per atom below the crystal."]}, "run_times": {"this_property": ["r²SCAN+rVV10 single point with electric field gradients, 2 runs (4 atoms): 14 s (4,000 k-points) and 21 s (8,788 k-points) on 16 vCPUs (Intel Xeon)."]}}